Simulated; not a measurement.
{"formula": "Nd3Ni13B2", "space_group": "P6/mmm", "property": "relaxed structure and ground state", "method": {"name": "r²SCAN+D3", "program": "our DFT code", "in_general": "The crystal is relaxed with density functional theory in our DFT code, a plane-wave PAW code, using r²SCAN+D3, with spin. That is r²SCAN, a meta-GGA functional, with the D3(BJ) correction for dispersion forces. DFT starts from a learned potential's guess (PET-MAD or PET-OMat) where that lies near the starting structure, and from the starting structure too where the guess goes far. A few collinear magnetic orders are tried wherever a moment survives, and the relaxation keeps the starting symmetry unless such an order lowers it. All this is at 0 K, for perfectly ordered crystals, without zero-point energy, spin–orbit coupling or a Hubbard U. D3 adds an attraction between pairs of atoms, whose strength goes by their elements and their numbers of neighbours. It is used with Becke–Johnson damping and without its three-body term. D4 has one, but its pair terms differ too, since they depend on charges and have other fitted numbers. In the binding between layers, chains or molecules, that difference outweighed the triples in about half of 38 crystals that we compared. For some elements the pairs' strength can change abruptly with the number of neighbours, which put steps of up to 75 meV per atom in the energies of their measured crystals as we scaled the cells. Such steps turned up with Cr, Mn, Fe, Co, Ni, Ge, Mo, Tc, Ru, Pd, In, Sn, W, Re, Tl and Pb, though seldom with some of them.", "caveats": ["In our tests, without D3, r²SCAN made most magnetic metals' net moments too large, a few by over half. A weak moment can be several times too large, and even a large one may not be real.", "Holding 4f in the core leaves false steps in formation energy. Beyond La's own error against measurement, our sesquioxides in plain r²SCAN are bound too weakly by 0.4 eV for each Pr, 0.25 for Nd and 0.1 for Sm, and too strongly by up to 0.1 for Tb to Er and 0.2 for Tm.", "The steps are smaller in alloys. The energy above competing phases mostly cancels these steps. A frozen 4f shell overstates the lanthanides' contraction. In our r²SCAN tests against measured cells, insulators' volumes were typically 2% too large with Pr or Nd and 1 to 2% too small with Dy to Tm, against 0.5% too large with Y, La or Lu.", "Our PAW files hold the 4f electrons of Nd in the core, as those of a trivalent ion, so its 4f moments and levels are left out unless a method treats that shell by name."]}, "notes": ["Nd is calculated as trivalent, with its 4f electrons held in the core, so their moment and levels are left out. Its PAW file is pslibrary's, regenerated by Quantum ESPRESSO 7.5's atomic code with an added f projector that was set by agreement with VASP.", "Holding 4f in the core leaves false steps in formation energy. Beyond La's own error against measurement, our sesquioxides in plain r²SCAN are bound too weakly by 0.4 eV for each Pr, 0.25 for Nd and 0.1 for Sm, and too strongly by up to 0.1 for Tb to Er and 0.2 for Tm. Gd's and Lu's, with 4f in the valence, are 0.15 and 0.2 too weak on that scale. The steps are smaller in alloys. The energy above competing phases mostly cancels these steps. A frozen 4f shell overstates the lanthanides' contraction. In our r²SCAN tests against measured cells, insulators' volumes were typically 2% too large with Pr or Nd and 1 to 2% too small with Dy to Tm, against 0.5% too large with Y, La or Lu.", "In our tests, without D3, r²SCAN made most magnetic metals' net moments too large, a few by over half. A weak moment can be several times too large, and even a large one may not be real.", "The dispersion term of r²SCAN+D3 can change abruptly with an atom's number of neighbours. As we scaled measured crystals' cells, this put steps of up to 15 meV per atom in the energies of some with Ni. We didn't check this crystal or its elements' references for such a step. One could make its cell and energy wrong."], "values": {"volume_Å3_per_atom": 12.79, "density_g_per_cm3": 8.78, "formation_energy_eV_per_atom": -0.345, "band_gap_eV": 0.0, "magnetic_order_without_4f_moments": "antiferromagnetic", "net_spin_moment_without_4f_moments_μB_per_formula_unit": 0.0, "largest_atomic_spin_moment_without_4f_moments_μB": 0.48}, "structure": {"cell": {"a": 4.967, "c": 10.78}, "sites": [["Nd", "1a", 0, 0, 0], ["Nd", "2e", 0, 0, 0.3275], ["Ni", "3g", 0.5, 0, 0.5], ["Ni", "4h", "1/3", "2/3", 0.3196], ["Ni", "6i", 0.5, 0, 0.1334], ["B", "2c", "1/3", "2/3", 0]], "relaxed_in": "r²SCAN+D3", "starting_structure": "a measured one from the Crystallography Open Database", "before_relaxation": {"space_group": "P6/mmm", "cell": {"a": 5.005, "c": 10.904}, "sites": [["Nd", "1a", 0, 0, 0], ["Nd", "2e", 0, 0, 0.328], ["Ni", "3g", 0.5, 0, 0.5], ["Ni", "4h", "1/3", "2/3", 0.323], ["Ni", "6i", 0.5, 0, 0.134], ["B", "2c", "1/3", "2/3", 0]]}}, "measured": ["Measured at an unlisted temperature: a = 5.005 Å and c = 10.904 Å (Dopovidi Akademii Nauk Ukrains'koi RSR, Seriya A: Fiziko-Matematichni Ta Tekhnichni Nauki 43, 87, 1981; COD 1510785). The relaxed volume is 2.6% smaller. In the measured cell, the relaxed fractional coordinates put every atom within 0.04 Å of its measured place."], "notes_on_the_results": {"notes": ["Relaxed Nd₃Ni₁₃B₂: space group P6/mmm, 18 atoms in the primitive cell, 12.79 Å³ per atom, 8.78 g/cm³", "Neighbours: Nd1 has 6 B at 2.87 Å, 12 Ni at 2.87 Å and 2 Nd at 3.53 Å. Nd2 has 18 Ni (6 at 2.87, 6 at 3.10 and 6 at 3.25 Å) and 2 Nd at 3.53 and 3.72 Å. Ni1 has 8 Ni (4 at 2.42 and 4 at 2.48 Å) and 4 Nd at 3.10 Å [icosahedron]. Ni2 has 9 Ni (3 at 2.42, 3 at 2.47 and 3 at 2.87 Å) and 3 Nd at 2.87 Å. Ni3 has 2 B at 2.03 Å (90° apart), 6 Ni (2 at 2.47 and 4 at 2.48 Å) and 4 Nd (2 at 2.87 and 2 at 3.25 Å) [1 more Ni at 2.88 Å]. B has 6 Ni at 2.03 Å and 3 Nd at 2.87 Å [BNi₆Nd₃ tricapped trigonal prism].", "Formation energy: −0.345 eV per atom, from double hcp Nd (space group P6_3/mmc), ferromagnetic fcc Ni (space group Fm-3m) and α-rhombohedral B (space group R-3m).", "Magnetism: undecided, since the lowest states are too close to rank with confidence. One has a net moment of 2.0 μB per formula unit, and the results here are for another, which is antiferromagnetic, with no net moment. Spins are parallel out to 6.57 Å, and opposed in all of the Ni2–Ni2 pairs at 6.89 Å and in none at 6.93 Å. The spins form (001) layers 1.9 to 6.9 Å apart, three up and three down. The moments within atomic spheres, whose radii are about 0.4 of each atom's shortest bond and so grow with it, are Nd2 ±0.05, Ni1 ±0.48, Ni2 ±0.29, Ni3 ±0.10 μB. DFT often gives a metal weak moments that the real one lacks, so these may not be real. Nd's 4f moment is left out, since its 4f electrons are held in the core.", "This is the lowest state found from 22 collinear starts. On the structure relaxed from parallel spins, rougher runs with fewer k-points give the states these energies in meV per magnetic atom, by the share of pairs that are opposed: this order (none of Ni1–Ni1 at 2.48 Å, none at 4.97 Å, all of Ni2–Ni2 at 6.89 Å and none at 6.93 Å), −1.5; parallel, 0; 1/3 of Ni1–Ni1 at 2.48 Å, 2/3 at 4.97 Å and all of Ni2–Ni2 at 6.89 Å (0.3 μB on only 5/7 of the Ni), +15.6. With the full k-points, and relaxed only where that promised a gain, this state lies 2.5 meV per magnetic atom below parallel spins. Relaxing this order promised next to no gain, so its structure is the one to which the parallel start relaxed. The list leaves out further states, from +16.7 up. The atoms that count as magnetic here are 54% of the Ni.", "Band gap (r²SCAN+D3): none, so it is a metal. The density of states at the Fermi level, averaged over about 0.1 eV, is 0.50 per eV per atom."]}, "run_times": {"this_calculation": ["The learned potential PET-OMat, first guess at the structure, which DFT may not use (18 atoms): 7 s on 4 vCPUs (AMD EPYC).", "Our DFT code, r²SCAN+D3 single point, 8 runs (18 atoms): from 16 s (196 k-points, light settings) to 43 s (196 k-points, spin-polarised, light settings) on 4 vCPUs (AMD EPYC), summing to 3.6 min.", "Our DFT code, r²SCAN+D3 single point, 9 runs (spin-polarised): from 9 s (18 atoms, 196 k-points, light settings) to 61 s (36 atoms, 300 k-points) on 16 vCPUs, summing to 4.0 min.", "Our DFT code, r²SCAN+D3 relaxation (18 atoms, 256 k-points, spin-polarised, 5 steps): 18 s on 16 vCPUs (AMD EPYC).", "Our DFT code, r²SCAN+D3 single point, 10 runs (spin-polarised, light settings): from 23 s to 4.2 min (both of those: 18 atoms, 196 k-points) on 16 vCPUs, summing to 22 min.", "Our DFT code, r²SCAN+D3 single point with band energies (36 atoms, 300 k-points, bands at 66 k-points, spin-polarised): 2.3 min on 16 vCPUs (Intel Xeon).", "s-dftd3, D3 dispersion energies at several volumes (18 atoms): 1 s on 4 vCPUs (AMD EPYC).", "Together these used 7.8 vCPU-hours."]}}